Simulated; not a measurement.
{"formula": "LaRhO3", "space_group": "Pnma", "property": "point defect", "of": {"defect": "interstitial H"}, "method": {"name": "r²SCAN supercell at one k-point, searched from several starting structures in PBEsol, corrected for its size, and set against HSE06's band edges", "program": "VASP 6.6.1, with our DFT code for the band edges and the permittivity, and pydefect 0.10.1 for the correction", "known_error": "This sort of defect wasn't checked systematically, but donors' levels deeper than 0.1 eV were 0.4 eV from measured ones on average, and anion vacancies' 0.6 eV; formation energies were 0.5 eV off for Schottky and Frenkel pairs, nearly all in halides, and a like calculation of neutral oxygen vacancies was 0.8 eV off."}, "notes": ["Charges from +1 to −1 were calculated, in a supercell of 80 atoms whose images lie 11.0 Å apart. There, at one mean-value k-point, away from Γ, VASP relaxed 13 defect structures with PBEsol, and then, with r²SCAN, the best at each charge that the defect held. A relaxation stops, often at its first step in the second functional, once it is predicted to gain under 4 meV more in the first or 8 meV in the second, and that gain is counted. One that runs out of steps may have up to 50 meV left. The size correction (after Kumagai and Oba) uses a static permittivity of 21 to 22 by axis.", "H₂ and O₂ are taken as no richer than at 1000 K and 1 bar, and all else is at 0 K. Steam and hydrogen's other gaseous compounds are counted only as solids at 0 K, so in a crystal that hydrogen reduces easily the true formation energy is higher."], "caution": "Some of these results are doubtful; see the notes after them.", "values": {"host_band_gap_eV": 2.13, "stable_charges": [1, 0, -1], "transition_levels": [{"charges": "+1/0", "above_valence_band_eV": 1.76, "below_conduction_band_eV": 0.38}, {"charges": "0/-1", "above_valence_band_eV": 2.03, "below_conduction_band_eV": 0.1}], "formation_energy_with_fermi_level_at_valence_band_top_eV": {"+1": 0.2, "0": 1.96, "-1": 3.99}, "formation_energy_with_fermi_level_in_mid_gap_eV": 1.27, "growth_for_these_energies": {"favours_the_defect": "most", "chemical_potentials_from_elements_at_0_K_eV": {"H": -0.88}, "in_equilibrium_with": ["elemental Rh", "solid La(OH)₃ from the Materials Project"]}, "unpaired_electrons": {"+1": 0, "0": 1, "-1": 0}, "capture_of_a_carrier": {"charge_before": 0, "captures": "hole", "zero_phonon_line_eV": 1.76, "relaxation_energy_eV": 0.63, "mean_phonon_energy_meV": null, "huang_rhys_factor": null, "classical_barrier_to_nonradiative_capture_eV": null, "emission_peak_if_radiative_eV": 1.13, "emission_width_at_300_K_eV": 0.47}}, "structure": {"cell": {"a": 5.751, "b": 7.904, "c": 5.516}, "sites": [["La", "4c", 0.0616, 0.25, 0.4843], ["Rh", "4a", 0, 0, 0], ["O", "4c", 0.4759, 0.25, 0.5966], ["O", "8d", 0.2004, 0.5493, 0.6951]], "relaxed_in": "r²SCAN", "starting_structure": "a measured one from the Crystallography Open Database"}, "ground_state": {"method": "r²SCAN", "program": "our DFT code", "energy_above_hull_meV_per_atom": 0, "magnetic_order": "none"}, "notes_on_the_results": {"notes": ["Aligned by the mean electrostatic potential, HSE06's valence-band top lies 1.00 eV below r²SCAN's, and its conduction-band bottom 0.32 eV above r²SCAN's, whose gap is 0.81 eV with the supercell's settings. Unless it is said below, a deep level stays put while those edges move, so its depth changes by that edge's shift.", "At a charge of +1, it has 1 O at 0.98 Å. At a charge of 0, with one unpaired electron and 63% of the atoms' spin on one Rh, it has 1 O at 0.98 Å. At a charge of −1, it has 1 O at 1.07 Å.", "From H₂ gas at 1000 K and 1 bar, whatever else that would form, H⁺ costs 0.03 eV with the Fermi level at the valence-band top.", "At a charge of 0 the defect can capture a hole from the valence-band top, which frees 1.76 eV. The atoms then rearrange, by 7.1 amu^½ Å in mass-weighted distance, and give 0.63 eV to phonons, so the emission peaks at 1.13 eV. Of that relaxation, 0.08 eV is the correction for the cell's size, mostly for the ions' polarisation beyond it. The motion and its forces are only those within the cell. An atom moves by 1.5 Å or more, so that distance is too long if a like site lies nearer. By the forces that set off that motion, the phonons' mean energy is 45 meV, and so the Huang–Rhys factor is 14. That makes the band 0.40 eV wide at half its height in the cold, and 0.47 eV at 300 K. The two states' parabolas cross 0.50 eV up, which is the classical barrier to capture without light. Any error in HSE06's gap passes into these energies. One pair of parabolas doesn't describe so long a move, so the phonons' energy, the Huang–Rhys factor and the barrier can't be trusted. In our tests in GaN, this method's emission peaks were 0.15 to 0.9 eV too low.", "H is bonded at −1 as it is at +1, so it isn't a hydride there, and the two electrons are on the host.", "The level (0/−1) lies inside r²SCAN's own conduction band, and would leave the gap if it moved with that edge to HSE06's. The level (0/−1) lies so near the conduction-band bottom that the charge −1 may not be stable. Only its likeliest places were calculated, so a lower one may have been missed. Only the nearest neighbours are listed, so longer bonds may be left out.", "The remaining notes are on the crystal's structure and ground state.", "Learned potentials relaxed some other structures of this formula and put them higher, and DFT didn't calculate them, so one may still be lower.", "In our tests on compounds of Rh, Ir, Pd, Pt or Au with oxygen or a halogen, so narrow a gap in r²SCAN was typically 45 to 65% narrower than HSE06's, which may itself be too wide."]}, "run_times": {"this_property": ["Our DFT code, r²SCAN single point (20 atoms, 36 k-points): 9 s on 4 vCPUs (AMD EPYC).", "Our DFT code, HSE06 single point with band energies (20 atoms, 64 k-points, bands at 1 k-point): 3.4 min on 16 vCPUs (AMD EPYC).", "Our DFT code, r²SCAN single point with band energies (20 atoms, 90 k-points, bands at 4 k-points): 16 s on 4 vCPUs (AMD EPYC).", "Our DFT code, r²SCAN DFPT Γ-point phonons, permittivity and Born charges with their ground state (20 atoms, 96 k-points, further k-points of its own for the field's response): 2.0 min on 16 vCPUs (AMD EPYC).", "pydefect, finite-size charge corrections, 15 runs: 2 to 3 s each on 4 vCPUs (AMD EPYC), summing to 35 s.", "Its runs, timed or not, include those on the perfect crystal, and any on an element, but not those behind its hull of competing phases."]}}